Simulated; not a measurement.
{"formula": "InTiVF6", "space_group": "C2/c", "property": "surface energy and band edges", "of": {"face": "(1 1 0)", "termination": "half a plane of In2F4, with TiV at 1.54 Å beneath it as cut"}, "method": {"name": "r²SCAN+U (U = 1.4 eV on Ti and 1 eV on V) on a slab", "program": "dft"}, "notes": ["The cut leaves half of one plane on each side, and a face that ends in a whole plane can have very different values.", "The cut breaks 9.3 In–F (2.73 to 2.77 Å) and 6.2 V–F (2.08 to 2.09 Å) bonds per nm², for the two new faces together.", "In the slab, the orbitals that have a U started from the crystal's own filling. The free atoms were slightly shaken. The outer ions' other fillings weren't searched, and one may lie lower.", "The slab is bare and stoichiometric. A learned potential (PET-OMat) chose its cut and starting positions, from which r²SCAN+U relaxed it.", "The remaining notes are on the crystal's structure and ground state.", "The crystal's structure is within 0.1 Å of space group P-31c.", "In our tests on five chlorides and bromides, the gap in r²SCAN with a U was up to 1.5 eV too narrow. We have tested no fluoride, whose gap may be several eV too narrow.", "r²SCAN+U can choose the wrong magnetic order, or give one to a crystal that really has none.", "With a U, an order of the d orbitals can distort a crystal far more than it really does."], "caution": "Some of these results are doubtful; see the notes after them.", "structure": {"cell": {"a": 5.479, "b": 9.568, "c": 11.656, "beta": 90.37}, "sites": [["In", "4a", 0, 0, 0], ["Ti", "4e", 0, 0.3359, 0.25], ["V", "4e", 0, 0.6692, 0.25], ["F", "8f", 0.1275, 0.4949, 0.1596], ["F", "8f", 0.1704, 0.191, 0.1597], ["F", "8f", 0.1913, 0.1818, 0.6567]], "relaxed_in": "r²SCAN+U (U = 1.4 eV on Ti and 1 eV on V)", "starting_structure": "a calculated one from the Alexandria database", "slab": {"atoms": 108, "thickness_A": 14.3, "surface_cell": {"a": 11.03, "b": 11.66, "gamma": 90.2}}}, "values": {"surface_energy_J_per_m2": null, "ionisation_energy_eV": null, "electron_affinity_eV": null}, "ground_state": {"method": "r²SCAN+U", "program": "dft", "energy_above_hull_meV_per_atom": 75, "magnetic_order": "antiferromagnetic"}, "notes_on_the_results": {"notes": ["The slab, or the cell that it's set against, may not have kept the crystal's state of spins and orbitals. More than 3.5 Å below the face, neighbouring atoms move 1.1 Å against each other as the slab relaxes, so it may no longer be a piece of this crystal. So its figures are unreliable, and none is given as a value.", "The remaining notes are on the crystal's structure and ground state.", "The crystal's relaxation began in space group P-31c with 18 atoms in the primitive cell, and didn't keep that symmetry."], "on_the_method": {"known_error": "None applies, since it gives no value."}}, "run_times": {"this_property": ["The learned potential PET-OMat, first guess at the structure, which DFT may not use (36 atoms): 16 s on 4 vCPUs (AMD EPYC).", "The learned potential PET-OMat, screening and relaxations of candidate slabs, 5 runs: from 13 s (at most 96 atoms) to 14 min (at most 200 atoms, 11 faces) on 16 vCPUs (AMD EPYC), summing to 22 min.", "r²SCAN+U relaxation in a fixed cell, 9 runs (spin-polarised): from 2.1 min (36 atoms, 24 k-points, 11 steps) to 55 min (108 atoms, 4 k-points, cell with vacuum, 34 steps) on 16 vCPUs, summing to 2.0 h.", "r²SCAN+U single point, 10 runs (spin-polarised): from 14 s (36 atoms, 24 k-points) to 4.3 min (108 atoms, 4 k-points, cell with vacuum) on 16 vCPUs, summing to 13 min.", "r²SCAN+U single point with band energies, 2 runs (spin-polarised): 10 s (36 atoms, 18 k-points, bands at 1 k-point) and 2.9 min (72 atoms, 12 k-points, bands at 22 k-points, cell with vacuum) on 16 vCPUs (AMD EPYC).", "HSE06 single point with band energies (36 atoms, 18 k-points, bands at 1 k-point, spin-polarised): 98 s on 32 vCPUs (Intel Xeon).", "HSE06 single point (36 atoms, 6 k-points, spin-polarised, cell with vacuum): 76 min on 16 vCPUs (Intel Xeon).", "Together these used 63 vCPU-hours.", "These runs were for 5 cuts of its faces together."]}}